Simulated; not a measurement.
{"formula": "Sr3BiAs", "space_group": "Pmmn", "property": "Seebeck coefficient against doping and temperature", "of": {"carriers": "electrons"}, "method": {"name": "Boltzmann equation at a constant relaxation time, on HSE06's bands with spin–orbit coupling, as our own script fitted them to its levels and r²SCAN's", "program": "The DFT code and BoltzTraP2 26.3.1", "known_error": "In our tests on 16 doped crystals with gaps under 1 eV in r²SCAN, it missed 66 measured coefficients by 20 μV/K in the median, and nine in ten by under 70. Our checks add no k-points between the lines that a note describes, so a value can occasionally be off by several times what they show, above all where many bands cross near an edge, as in a supercell."}, "notes": ["Each mass is that of one parabolic band with as many electrons and the same conductivity or Seebeck coefficient. Those are of the electrons alone, and count the undoped crystal's own among them.", "The values without an axis are for grains of all orientations side by side.", "While one sign of carrier conducts, the coefficient depends on how the relaxation time changes with energy, and not on its length. The second set of values has scattering in proportion to the density of states, which in doped crystals missed measurements by more, nearly always falling short, and sometimes had the wrong sign.", "Doping only moves the Fermi level in the static crystal's bands, which is crude at 10²¹ per cm³. Phonon drag and polarons are left out, and whether the crystal can be so doped or so heated isn't calculated.", "The remaining notes are on the crystal's structure and ground state.", "Without spin–orbit coupling, the gap in r²SCAN+rVV10 of a compound of Pb, Bi or Po can be far wider than the real one, as it is in PbTe and Bi₂Te₃.", "With spin–orbit coupling a gap in r²SCAN+rVV10 is usually too narrow, so it needn't be nearer the real one than the gap without."], "caution": "Some of these results are doubtful; see the notes after them.", "structure": {"origin_choice": 2, "cell": {"a": 4.816, "b": 7.645, "c": 9.748}, "sites": [["Sr", "2a", 0.25, 0.25, 0.0714], ["Sr", "4e", 0.25, 0.012, 0.6596], ["Bi", "2b", 0.25, 0.75, 0.1524], ["As", "2a", 0.25, 0.25, 0.3938]], "relaxed_in": "r²SCAN+rVV10", "starting_structure": "a guess, made by putting other elements into another crystal's structure, and relaxing or resizing it with learned potentials"}, "values": {"net_doping_per_cm3": [1e+18, 1e+19, 1e+20, 1e+21], "seebeck_coefficient_microvolt_per_K": {"300 K": [-303, -172, -87, -61], "600 K": [-505, -322, -186, -104], "900 K": [-577, -436, -264, -134]}, "seebeck_coefficient_with_scattering_by_density_of_states_microvolt_per_K": {"300 K": [-182, -34, -27, 8], "600 K": [-333, -150, -43, 16], "900 K": [-426, -251, -92, -5]}, "seebeck_coefficient_by_axis_microvolt_per_K": {"a": {"300 K": [-294, -168, -83, -47], "600 K": [-492, -309, -170, -86], "900 K": [-547, -415, -243, -119]}, "b": {"300 K": [-311, -174, -80, -36], "600 K": [-490, -305, -159, -77], "900 K": [-500, -405, -232, -113]}, "c": {"300 K": [-309, -175, -98, -78], "600 K": [-531, -349, -219, -123], "900 K": [-654, -473, -298, -149]}}, "conductivity_over_relaxation_time_1e18_per_ohm_m_s": {"300 K": [0.12, 0.92, 6.7, 35], "600 K": [0.072, 0.68, 5.4, 32], "900 K": [0.054, 0.47, 4.2, 30]}, "conductivity_over_relaxation_time_by_axis_1e18_per_ohm_m_s": {"a": {"300 K": [0.15, 1.1, 7.9, 32], "600 K": [0.083, 0.78, 6.0, 29], "900 K": [0.058, 0.51, 4.4, 26]}, "b": {"300 K": [0.098, 0.78, 5.5, 19], "600 K": [0.058, 0.54, 4.1, 18], "900 K": [0.04, 0.34, 2.9, 16]}, "c": {"300 K": [0.11, 0.89, 6.7, 53], "600 K": [0.074, 0.71, 6.1, 50], "900 K": [0.063, 0.58, 5.4, 46]}}, "undoped_seebeck_coefficient_microvolt_per_K": {"600 K": -347, "900 K": -262}, "undoped_seebeck_coefficient_with_scattering_by_density_of_states_microvolt_per_K": {"600 K": -654, "900 K": -397}, "undoped_seebeck_coefficient_by_axis_microvolt_per_K": {"a": {"600 K": -310, "900 K": -176}, "b": {"600 K": -35, "900 K": 10}, "c": {"600 K": -822, "900 K": -678}}, "undoped_conductivity_over_relaxation_time_1e18_per_ohm_m_s": {"600 K": 0.00056, "900 K": 0.02}, "undoped_conductivity_over_relaxation_time_by_axis_1e18_per_ohm_m_s": {"a": {"600 K": 0.00067, "900 K": 0.023}, "b": {"600 K": 0.00058, "900 K": 0.02}, "c": {"600 K": 0.00043, "900 K": 0.018}}, "undoped_carriers_of_each_sign_per_cm3": {"600 K": 5400000000000000.0, "900 K": 2.8e+17}, "fermi_level_above_the_conduction_band_bottom_eV": {"300 K": [-0.01, 0.06, 0.18, 0.35], "600 K": [-0.13, -0.01, 0.14, 0.33], "900 K": [-0.3, -0.13, 0.06, 0.3]}, "conductivity_mass_in_electron_masses": {"300 K": [0.24, 0.31, 0.42, 0.81], "600 K": [0.39, 0.42, 0.52, 0.87], "900 K": [0.59, 0.59, 0.66, 0.95]}, "seebeck_mass_in_electron_masses": {"300 K": [0.23, 0.35, 0.66, 2.1], "600 K": [0.55, 0.61, 0.91, 1.9], "900 K": [0.97, 1.0, 1.2, 1.7]}, "highest_power_factor_over_relaxation_time_1e10_W_per_m_K2_s": {"300 K": 13, "600 K": 35, "900 K": 53}, "doping_at_that_power_factor_per_cm3": {"300 K": 9e+20, "600 K": 9e+20, "900 K": 9e+20}, "seebeck_coefficient_at_that_power_factor_microvolt_per_K": {"300 K": -65, "600 K": -106, "900 K": -138}, "with_a_coefficient_of_at_least_100_microvolt_per_K": {"highest_power_factor_over_relaxation_time_1e10_W_per_m_K2_s": {"300 K": 4.7}, "doping_at_that_power_factor_per_cm3": {"300 K": 7e+19}, "seebeck_coefficient_at_that_power_factor_microvolt_per_K": {"300 K": -101}}, "gap_of_these_bands_eV": 0.89}, "ground_state": {"method": "r²SCAN+rVV10", "program": "dft", "energy_above_hull_meV_per_atom": 0, "magnetic_order": "none"}, "notes_on_the_results": {"notes": ["The bands are r²SCAN's, corrected by a fit to HSE06's own levels at 50 k-points. Near the edges the fit misses a point that is left out of it by about 17 meV, on average.", "The bands have a gap of 0.89 eV, against a gap of 0.81 eV in r²SCAN with spin–orbit coupling. HSE06 was made self-consistent on a thin k-mesh, which can widen a narrow gap by about 0.05 eV.", "Within 0.3 eV of their bottom, the conduction bands have minima at Γ (one valley), at Γ (one valley, 0.07 eV higher) and at the zone-boundary point k = (0.5, 0.5, 0.5) (one valley, shared by 2 bands, 0.27 eV higher). Here k is in the reciprocal axes of the conventional cell. Valleys with a barrier of under 15 meV between them count as one. Where two bands cross, the interpolation can make the crossing look like a valley.", "The sums count the calculated bands' states within 1.2 eV of the band edges, with BoltzTraP2's limit on the Fermi function's argument (fd._FD_XMAX) set to 60. For the second set, our script finds the mean squared velocity at each energy in bins of 0.005 meV, on up to eight randomly shifted k-meshes.", "BoltzTraP2 interpolated the bands from 363 k-points that symmetry leaves distinct, and misses further points near the edges by about 1 meV. The crystal's lattice planes lie up to 9.7 Å apart, so each k-point near a band edge was put on a line of 12 across the zone, at right angles to those planes. As a check, the sums were repeated with lines of half as many, and with a Fourier series that is smoother from one line to the next, each time with other random shifts. That changes the given tables of Seebeck coefficients and conductivities by 3% or less, with a coefficient's size taken as at least 86 μV/K and at most 500.", "The undoped crystal's own electrons and holes change the coefficient by 10 μV/K or more up to 10¹⁸ per cm³ at 900 K, and the second set's often at heavier doping and lower temperature too. Those values hang on the gap, and on giving electrons and holes the same relaxation time.", "The undoped values hang on the gap, and the coefficient above all on the assumption that electrons and holes have the same relaxation time. At 600 K they hold only for a perfect crystal, since a real one's defects can outnumber so few carriers. At 300 K so few carriers cross the gap that they aren't given.", "The highest power factor is sought among the dopings of 10¹⁷ to 10²¹ per cm³ that give the coefficient the carriers' own sign, and leave the Fermi level within 0.5 eV of the gap. At 300 K its coefficient is under 100 μV/K in size, so the carriers' own conduction of heat would leave a poor thermoelectric.", "The remaining notes are on the crystal's structure and ground state.", "Learned potentials relaxed some other structures of this formula and put them higher, and DFT didn't calculate them, so one may still be lower."]}, "run_times": {"this_property": ["r²SCAN single point, 2 runs (10 atoms): 10 s (45 k-points) and 26 s (108 k-points) on 4 vCPUs (AMD EPYC).", "r²SCAN single point with band energies, 2 runs (10 atoms, 45 k-points): 13 s (bands at 15 k-points) and 21 s (bands at 55 k-points) on 4 vCPUs (AMD EPYC).", "r²SCAN+SOC single point with band energies, 6 runs (10 atoms, 45 k-points): from 9 s (bands at 8 k-points) to 51 s (bands at 106 k-points) on 16 vCPUs (AMD EPYC), summing to 2.0 min.", "Gaussian-process model of a hybrid's correction to the bands, 4 runs: 1 to 2 s each on 4 vCPUs (AMD EPYC), summing to 7 s.", "HSE06+SOC single point with band energies, 3 runs (10 atoms, 18 k-points, light settings): from 69 s (bands at 12 k-points) to 84 s (bands at 18 k-points) on 32 vCPUs, summing to 3.7 min.", "r²SCAN+SOC single point with band energies, 3 runs (10 atoms, 45 k-points): from 79 s (bands at 82 k-points) to 94 s (bands at 81 k-points) on 16 vCPUs (Intel Xeon), summing to 4.4 min.", "BoltzTraP2, band interpolation and Boltzmann transport, 3 runs (10 atoms, 9 bands): from 12 s (363 irreducible k-points) to 18 s (228 irreducible k-points) on 4 vCPUs (AMD EPYC), summing to 44 s.", "BoltzTraP2, band interpolation and search for valleys (10 atoms, 9 bands, 125 irreducible k-points): 8 s on 4 vCPUs (AMD EPYC).", "Together these used 3.8 vCPU-hours."]}}